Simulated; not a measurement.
{"formula": "C8H5N4NaO4", "space_group": "P-1", "property": "Seebeck coefficient against doping and temperature", "of": {"carriers": "holes"}, "method": {"name": "Boltzmann equation at a constant relaxation time, on r²SCAN's bands with spin–orbit coupling and without rVV10", "program": "The DFT code and BoltzTraP2 26.3.1", "known_error": "In our only tests with gaps over 1 eV in r²SCAN, on three oxides and TiCoSb, whose gaps reach 2.2 eV, it fell short of all 14 measured coefficients, typically by a third. Our checks add no k-points between the lines that a note describes, so a value can occasionally be off by several times what they show, above all where many bands cross near an edge, as in a supercell."}, "notes": ["Each mass is that of one parabolic band with as many holes and the same conductivity or Seebeck coefficient.", "While one sign of carrier conducts, the coefficient depends on how the relaxation time changes with energy, and not on its length. The second set of values has scattering in proportion to the density of states, which in doped crystals missed measurements by more, nearly always falling short, and sometimes had the wrong sign.", "The highest power factor is sought among the dopings of 10¹⁷ to 10²¹ per cm³ that give the coefficient the carriers' own sign, and leave the Fermi level within 0.5 eV of the gap.", "Doping only moves the Fermi level in the static crystal's bands, which is crude at 10²¹ per cm³. Phonon drag and polarons are left out, and whether the crystal can be so doped or so heated isn't calculated.", "The remaining notes are on the crystal's structure and ground state.", "The gap in r²SCAN+rVV10 is typically 20 to 30% too narrow, by our tests."], "caution": "Some of these results are doubtful; see the notes after them.", "structure": {"cell": {"a": 3.554, "b": 10.099, "c": 14.516, "alpha": 108.26, "beta": 96.14, "gamma": 91.29}, "sites": [["Na", "1a", 0, 0, 0], ["Na", "1b", 0, 0, 0.5], ["C", "2i", 0.0439, 0.4638, 0.2263], ["C", "2i", 0.0668, 0.727, 0.2834], ["C", "2i", 0.1079, 0.5776, 0.7021], ["C", "2i", 0.1357, 0.3588, 0.1329], ["C", "2i", 0.1321, 0.5958, 0.2196], ["C", "2i", 0.1934, 0.7192, 0.713], ["C", "2i", 0.2023, 0.4787, 0.6161], ["C", "2i", 0.2844, 0.5776, 0.1283], ["O", "2i", 0.0823, 0.2328, 0.1076], ["O", "2i", 0.394, 0.6663, 0.0935], ["O", "2i", 0.4705, 0.0512, 0.9034], ["O", "2i", 0.4877, 0.1198, 0.4544], ["N", "2i", 0.0025, 0.8354, 0.3346], ["N", "2i", 0.2862, 0.4345, 0.0806], ["N", "2i", 0.2801, 0.8332, 0.7192], ["N", "2i", 0.2882, 0.3974, 0.5468], ["H", "2i", 0.385, 0.3914, 0.014], ["H", "2i", 0.4207, -0.0166, 0.8382], ["H", "2i", 0.487, 0.8602, 0.1078], ["H", "2i", 0.4997, 0.1049, 0.3856], ["H", "2i", 0.5463, 0.7808, 0.5182]], "relaxed_in": "r²SCAN+rVV10", "starting_structure": "a measured one from the Crystallography Open Database"}, "values": {"net_doping_per_cm3": [1e+18, 1e+19, 1e+20, 1e+21], "seebeck_coefficient_microvolt_per_K": {"300 K": [767, 568, 370, 173], "600 K": [794, 595, 396, 191], "900 K": [793, 597, 398, 191]}, "seebeck_coefficient_with_scattering_by_density_of_states_microvolt_per_K": {"300 K": [805, 607, 409, 216], "600 K": [824, 626, 426, 220], "900 K": [815, 619, 420, 212]}, "seebeck_coefficient_by_axis_microvolt_per_K": {"best conducting": {"300 K": [782, 584, 386, 187], "600 K": [803, 604, 405, 198], "900 K": [799, 602, 403, 195]}, "second": {"300 K": [null, null, null, null], "600 K": [null, null, null, null], "900 K": [null, null, null, null]}, "third": {"300 K": [683, 484, 285, 77], "600 K": [726, 528, 329, 125], "900 K": [748, 550, 351, 147]}}, "conductivity_over_relaxation_time_1e18_per_ohm_m_s": {"300 K": [0.0013, 0.013, 0.13, 1.2], "600 K": [0.0011, 0.011, 0.11, 1.1], "900 K": [0.001, 0.0099, 0.099, 0.95]}, "conductivity_over_relaxation_time_by_axis_1e18_per_ohm_m_s": {"best conducting": {"300 K": [0.0032, 0.032, 0.31, 3.1], "600 K": [0.003, 0.03, 0.3, 3.0], "900 K": [0.0027, 0.027, 0.27, 2.6]}, "second": {"300 K": [null, null, null, null], "600 K": [null, null, null, null], "900 K": [null, null, null, null]}, "third": {"300 K": [0.00021, 0.0021, 0.02, 0.13], "600 K": [9.8e-05, 0.00098, 0.0095, 0.074], "900 K": [6.5e-05, 0.00065, 0.0064, 0.053]}}, "undoped_seebeck_coefficient_microvolt_per_K": {"900 K": -447}, "undoped_seebeck_coefficient_with_scattering_by_density_of_states_microvolt_per_K": {"900 K": -560}, "undoped_seebeck_coefficient_by_axis_microvolt_per_K": {"best conducting": {"900 K": -411}, "second": {"900 K": null}, "third": {"900 K": null}}, "undoped_conductivity_over_relaxation_time_1e18_per_ohm_m_s": {"900 K": 6.9e-05}, "undoped_conductivity_over_relaxation_time_by_axis_1e18_per_ohm_m_s": {"best conducting": {"900 K": 0.00018}, "second": {"900 K": null}, "third": {"900 K": 2.2e-06}}, "undoped_carriers_of_each_sign_per_cm3": {"900 K": 2e+16}, "fermi_level_below_the_valence_band_top_eV": {"300 K": [-0.18, -0.12, -0.06, 0.01], "600 K": [-0.4, -0.28, -0.16, -0.03], "900 K": [-0.62, -0.44, -0.26, -0.07]}, "conductivity_mass_in_electron_masses": {"300 K": [21, 22, 22, 23], "600 K": [25, 25, 25, 26], "900 K": [28, 28, 28, 30]}, "seebeck_mass_in_electron_masses": {"300 K": [8.3, 8.3, 8.2, 7.5], "600 K": [5.1, 5.1, 5.1, 4.4], "900 K": [3.5, 3.5, 3.4, 3.0]}, "highest_power_factor_over_relaxation_time_1e10_W_per_m_K2_s": {"300 K": 3.7, "600 K": 4.0, "900 K": 3.5}, "doping_at_that_power_factor_per_cm3": {"300 K": 9e+20, "600 K": 1e+21, "900 K": 9e+20}, "seebeck_coefficient_at_that_power_factor_microvolt_per_K": {"300 K": 182, "600 K": 195, "900 K": 202}, "gap_of_these_bands_eV": 1.79}, "ground_state": {"method": "r²SCAN+rVV10", "program": "dft", "energy_above_hull_meV_per_atom": 246, "magnetic_order": "none"}, "notes_on_the_results": {"notes": ["The holes are so heavy that they may hop rather than move in bands, which the calculation assumes.", "The bands have a gap of 1.79 eV, against a gap of 1.79 eV without spin–orbit coupling.", "The sums count the calculated bands' states within 1.2 eV of the band edges, with BoltzTraP2's limit on the Fermi function's argument (fd._FD_XMAX) set to 60. For the second set, our script finds the mean squared velocity at each energy in bins of 0.005 meV, on up to eight randomly shifted k-meshes.", "BoltzTraP2 interpolated the bands from 218 k-points that symmetry leaves distinct, and misses further points near the edges by about 1 meV. The crystal's lattice planes lie up to 13.7 Å apart, so each k-point near a band edge was put on a line of 12 across the zone, at right angles to those planes. As a check, the sums were repeated with lines of half as many, and with a Fourier series that is smoother from one line to the next, each time with other random shifts. That changes the given tables of Seebeck coefficients and conductivities by 5% or less, with a coefficient's size taken as at least 86 μV/K and at most 500. Any that it changes by over 5%, or doesn't give, is null, as is an axis's coefficient wherever its conductivity is. So is any mass or power factor that rests on one, or itself changes by over 10%, or whose best doping isn't settled.", "The undoped values hang on the gap, and the coefficient above all on the assumption that electrons and holes have the same relaxation time. At 900 K they hold only for a perfect crystal, since a real one's defects can outnumber so few carriers. At 300 and 600 K so few carriers cross the gap that they aren't given.", "The values without an axis are for grains of all orientations side by side. In so low a symmetry the axes are the conductivity's principal ones, which are found anew at each doping and temperature. It can conduct under 5% as well along the third as it does at best, so the coefficient there is of little use.", "The remaining notes are on the crystal's structure and ground state.", "Its volume ends 6% smaller than in the measured structure from which it began. The calculation leaves out thermal and zero-point expansion."]}, "run_times": {"this_property": ["r²SCAN single point, 2 runs (44 atoms): 10 s (24 k-points) and 17 s (108 k-points) on 16 vCPUs (AMD EPYC).", "r²SCAN single point with band energies, 2 runs (44 atoms, 24 k-points): 22 s (bands at 92 k-points) and 31 s (bands at 68 k-points) on 16 vCPUs (AMD EPYC).", "r²SCAN+SOC single point with band energies, 2 runs (44 atoms, 24 k-points): 37 s (bands at 36 k-points) and 1.9 min (bands at 55 k-points) on 16 vCPUs (Intel Xeon).", "r²SCAN+SOC single point with band energies (44 atoms, 24 k-points, bands at 169 k-points): 2.3 min on 16 vCPUs (Intel Xeon).", "BoltzTraP2, band interpolation and Boltzmann transport, 3 runs (44 atoms, 4 bands): from 5 s (110 irreducible k-points) to 11 s (218 irreducible k-points) on 4 vCPUs (AMD EPYC), summing to 23 s.", "Together these used 99 vCPU-minutes."]}}